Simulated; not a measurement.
{"formula": "HfZrPt2Sn2", "space_group": "Pm", "property": "Bader charges", "method": {"name": "r²SCAN, with Bader's analysis of the density", "program": "our DFT code", "known_error": "In our tests on over 100 crystals, our DFT code's and VASP's mean charges of an element differed by 0.01 e in the median, and by about 0.3 e at most, in perchlorates, where our DFT code's match a calculation with all the electrons."}, "notes": ["Sites are numbered by element in the order of the structure's list, and are given only where an element's atoms differ by 0.05 e or more.", "A Bader charge is not an oxidation state: in a salt it's usually smaller, and in an alloy it also counts how the atoms share the space.", "Our own script averages the atoms' charges, and gives any maximum of the density on a bond between two like atoms of a non-metal or metalloid to those atoms.", "The values leave out spin–orbit coupling.", "The remaining notes are on the crystal's structure and ground state.", "In an intermetallic compound, boride, carbide or silicide of a transition metal, the gap in r²SCAN can be too wide as well as too narrow.", "With spin–orbit coupling a gap in r²SCAN is usually too narrow, so it needn't be nearer the real one than the gap without."], "caution": "The crystal's structure or ground state is in some doubt; see the notes after the results.", "structure": {"cell": {"a": 8.996, "b": 4.498, "c": 13.496, "beta": 109.47}, "sites": [["Hf", "1a", 0, 0, 0], ["Hf", "1a", 0.2499, 0, 0.5004], ["Hf", "1a", 0.4998, 0, 0.0001], ["Hf", "1b", 0.1252, 0.5, 0.7504], ["Zr", "1a", 0.7502, 0, 0.5005], ["Zr", "1b", 0.3748, 0.5, 0.2502], ["Zr", "1b", 0.6251, 0.5, 0.7505], ["Zr", "1b", 0.875, 0.5, 0.2501], ["Pt", "1a", 0.1877, 0, 0.8752], ["Pt", "1a", 0.4363, 0, 0.376], ["Pt", "1a", 0.688, 0, 0.8766], ["Pt", "1a", 0.9393, 0, 0.3758], ["Pt", "1b", 0.0619, 0.5, 0.1236], ["Pt", "1b", 0.3109, 0.5, 0.6249], ["Pt", "1b", 0.5615, 0.5, 0.1238], ["Pt", "1b", 0.8146, 0.5, 0.6264], ["Sn", "1a", 0.1247, 0, 0.2496], ["Sn", "1a", 0.3747, 0, 0.7503], ["Sn", "1a", 0.6248, 0, 0.25], ["Sn", "1a", 0.8758, 0, 0.7511], ["Sn", "1b", 0.0005, 0.5, 0.5005], ["Sn", "1b", 0.2497, 0.5, 0.9995], ["Sn", "1b", 0.4999, 0.5, 0.5009], ["Sn", "1b", 0.7499, 0.5, 0.0002]], "relaxed_in": "r²SCAN", "starting_structure": "a calculated one from the Open Quantum Materials Database"}, "values": {"mean_charges_e": {"Hf": 1.81, "Zr": 1.75, "Pt": -1.96, "Sn": 0.18}, "charges_of_unlike_sites_e": {"Pt1": -2.0, "Pt2": -1.94, "Pt3": -1.96, "Pt4": -1.94, "Pt5": -1.96, "Pt6": -1.98, "Pt7": -1.96, "Pt8": -1.94, "Sn1": 0.16, "Sn2": 0.17, "Sn3": 0.13, "Sn4": 0.18, "Sn5": 0.2, "Sn6": 0.2, "Sn7": 0.16, "Sn8": 0.21}, "mean_basin_volumes_Å3": {"Hf": 14.7, "Zr": 14.8, "Pt": 26.9, "Sn": 22.7}}, "ground_state": {"method": "r²SCAN", "program": "our DFT code", "energy_above_hull_meV_per_atom": 0, "magnetic_order": "none"}, "notes_on_the_results": {"notes": ["The remaining notes are on the crystal's structure and ground state.", "The ground state's band edges weren't searched for again with spin–orbit coupling, so its gap with that may be too wide."]}, "run_times": {"this_property": ["Our DFT code, r²SCAN single point with Bader charges (24 atoms, 72 k-points): 51 s on 16 vCPUs (AMD EPYC)."]}}